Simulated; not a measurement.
{"formula": "MgTa2Ir3Sb3", "space_group": "Cc", "property": "point defect", "of": {"defect": "Te on Sb's site", "site": ["Sb", "4a", 0.2662, 0.4198, 0.7488]}, "method": {"name": "HSE06 supercell at one k-point, with the atoms held where r²SCAN left them after a search in PBEsol, and corrected for its size", "program": "VASP 6.6.1, with our DFT code for the band gap and the permittivities, and pydefect 0.10.1 for the correction"}, "notes": ["Charges from +1 to −1 were calculated, in a supercell of 54 atoms whose images lie 9.8 Å apart. There, at one mean-value k-point, away from Γ, VASP relaxed twelve defect structures with PBEsol, and then, with r²SCAN, the best at each charge that the defect held. A relaxation stops, often at its first step in the second functional, once it is predicted to gain under 4 meV more in the first or 8 meV in the second, and that gain is counted. One that runs out of steps may have up to 50 meV left. The size correction (after Kumagai and Oba) uses a static permittivity of 22 to 23 by axis. Of three sites it is on the one that is lowest at a charge of +1, by 0.01 and 0.06 eV in PBEsol. Its other charges were started only there, and on another site its levels may differ.", "Only the nearest neighbours are listed, so longer bonds may be left out."], "caution": "Some of these results are doubtful; see the notes after them.", "structure": {"cell": {"a": 7.608, "b": 13.17, "c": 7.614, "beta": 109.51}, "sites": [["Mg", "4a", 0, 0.0856, 0], ["Ta", "4a", 0.0027, 0.2517, 0.5052], ["Ta", "4a", 0.0048, 0.4168, 0.0051], ["Ir", "4a", 0.3644, 0.4065, 0.1145], ["Ir", "4a", 0.3721, 0.2402, 0.6373], ["Ir", "4a", 0.3969, 0.0833, 0.1368], ["Sb", "4a", 0.2417, 0.0774, 0.7565], ["Sb", "4a", 0.2508, 0.2468, 0.2578], ["Sb", "4a", 0.2662, 0.4198, 0.7488]], "relaxed_in": "r²SCAN", "starting_structure": "a calculated one from the Open Quantum Materials Database"}, "values": {"host_band_gap_eV": 1.52, "stable_charges": [1, 0], "transition_levels": [{"charges": "+1/0", "above_valence_band_eV": null, "below_conduction_band_eV": null}]}, "ground_state": {"method": "r²SCAN", "program": "our DFT code", "energy_above_hull_meV_per_atom": 0, "magnetic_order": "none"}, "notes_on_the_results": {"notes": ["VASP then ran HSE06 on two of the defect's structures and on the perfect cell, with the atoms held. Those are the states that were stable in r²SCAN or might become so, and the hybrid hasn't tested any other charge. The valence-band top is the perfect cell's highest level, moved by r²SCAN's step from its k-point to the true top, and the gap of 1.5 eV is HSE06's by our DFT code. These values leave out spin–orbit coupling, which narrows the ground state's gap by 0.10 eV.", "A carrier is widely spread in the hybrid. In so small a cell its exchange with itself and the size correction then make its level too deep, so that isn't settled.", "As the Fermi level rises through the gap, the defect's charge goes from +1 to 0. (+1/0) isn't settled, and came out 1.50 eV above the valence-band top and 0.02 eV below the conduction-band bottom. No negative state was found to be stable in the gap.", "Counting from the valence-band top, the study from r²SCAN's energies, in the same gap, has (+1/0) shallow, about 0.016 eV from the conduction-band bottom by a hydrogen-like model.", "At a charge of +1, it has 4 Ir at 2.62 to 2.71 Å, 2 Mg at 3.03 to 3.09 Å and 3 Ta at 3.11 to 3.17 Å, where Sb had 4 Ir at 2.64 to 2.72 Å, 2 Mg at 3.00 to 3.05 Å and 3 Ta at 3.09 to 3.14 Å. At a charge of 0, with one unpaired electron and 47% of the atoms' spin on four Ta, it has 4 Ir at 2.62 to 2.72 Å, 2 Mg at 3.03 to 3.08 Å and 3 Ta at 3.12 to 3.17 Å, where Sb had 4 Ir at 2.64 to 2.72 Å, 2 Mg at 3.00 to 3.05 Å and 3 Ta at 3.09 to 3.14 Å.", "At a charge of 0 a carrier has a wide orbital, which in so small a cell gains up to 0.12 eV too much by exchange with itself, so it may be bound that much less.", "At a charge of −1 the extra electrons spread widely from each of the search's usual starting structures that settled in PBEsol, whose conduction band lies too low. So four distorted starting structures were relaxed again at a k-point where that band lies 0.12 eV higher. None gave a settled structure with those electrons localised in the gap. A DX centre isn't ruled out.", "The remaining notes are on the crystal's structure and ground state.", "Without spin–orbit coupling, a narrow gap in r²SCAN of a compound of Sb, Te, Hg or Tl can be too wide as well as too narrow."], "on_the_method": {"known_error": "Twenty donors' levels were 0.13 eV from measured ones on average, but the eight deeper than 0.1 eV were 0.3 off and the worst 1.2."}}, "run_times": {"this_property": ["Our DFT code, r²SCAN single point (18 atoms, 3×3×3 k-mesh): 22 s on 4 vCPUs (Intel Xeon).", "Our DFT code, HSE06 single point with band energies (18 atoms, 36 k-points, bands at 2 k-points): 4.2 min on 16 vCPUs (Intel Xeon).", "Our DFT code, r²SCAN single point with band energies (18 atoms, 63 k-points, bands at 4 k-points): 38 s on 4 vCPUs (Intel Xeon).", "Our DFT code, r²SCAN DFPT Γ-point phonons, permittivity and Born charges with their ground state (18 atoms, 4×4×4 k-mesh, further k-points of its own for the field's response): 5.5 min on 16 vCPUs (Intel Xeon).", "pydefect, finite-size charge corrections, 12 runs: 2 to 3 s each on 4 vCPUs, summing to 27 s.", "Its runs, timed or not, include those on the perfect crystal, and the semilocal search for the defect's structures."]}}